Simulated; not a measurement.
{"formula": "HfCoGa5", "space_group": "P4/mmm", "property": "relaxed structure and formation energy", "method": {"name": "r²SCAN", "program": "dft", "known_error": "On alloys and other crystals with few anions or none in our tests, it missed measured formation enthalpies by 0.05 eV per atom and volumes by 1.5% on average. Its competing phases and elements may have used one too. Put on one zero, their energies agreed within 0.13 meV per atom in nine of ten, but about one magnetic run in fifty ended in another state."}, "notes": ["A learned potential took the relaxation's first steps, and DFT finished it. No distortion of lower symmetry was looked for, except any that an order of spins or orbitals brings, so the crystal may be unstable against one.", "The values with spin–orbit coupling rest on a further run, with no atom moved. All the others leave it out.", "The hull is built from a list of measured and predicted phases of these elements, in the same method. Most of those were relaxed by a learned potential and then loosely by DFT, which in a few left the potential's cell as it was.", "In our tests the cohesive energies of 22 transition metals missed by 0.4 eV per atom on average, and a compound carries its elements' errors in proportion.", "The states at the Fermi level are averaged over about 0.1 eV.", "A label such as Ga1 counts that element's sites, in the structure's order.", "The formation energy is relative to hcp Hf, ferromagnetic fcc Co (lower in r²SCAN than its usual form) and α-Ga.", "Our list of phases has no other structure of this formula, so none was compared.", "The relaxed crystal is itself among the listed phases, one from the Materials Project.", "r²SCAN puts the magnetic metals Cr, Fe and Co too low in energy beside many of their compounds, so one that has been made can seem unstable, most of all where that element is among its competing phases. In our tests, the formation energies of CoSb, Co₂P, Zr₂Co, HfCo₂, FeGe, FeSi and Cr₃Si lay about 0.1 to 0.2 eV per atom above measured ones, but those of Pt's alloys with Cr or Fe (CrPt₃, FePt, FePt₃ and Fe₃Pt) lay about as far below."], "values": {"formation_energy_eV_per_atom": -0.345, "energy_above_hull_meV_per_atom": 0, "cohesive_energy_eV_per_atom": 3.96, "band_gap_eV": 0.0, "states_at_fermi_level_per_eV_per_atom": 0.32, "unenhanced_sommerfeld_coefficient_mJ_per_K2_per_mol_of_atoms": 0.76, "density_g_per_cm3": 8.88, "volume_Å3_per_atom": 15.66, "magnetic_order": "none", "formation_energy_with_spin_orbit_eV_per_atom": -0.344, "band_gap_with_spin_orbit_eV": 0.0, "states_at_fermi_level_with_spin_orbit_per_eV_per_atom": 0.33, "dimensions_of_bonding": 3, "is_polar": false, "nearest_neighbours_Å": {"Co–Ga": 2.42, "Ga–Ga": 2.57, "Hf–Ga": 2.85}, "neighbours": {"Hf": "12 Ga (8 at 2.85 and 4 at 2.90 Å) and 2 Co at 3.26 Å", "Co": "8 Ga at 2.42 Å and 2 Hf at 3.26 Å", "Ga1": "8 Ga at 2.85 Å and 4 Hf at 2.90 Å [cuboctahedron]", "Ga2": "2 Co at 2.42 Å, 7 Ga (1 at 2.57, 2 at 2.85 and 4 at 2.90 Å) and 2 Hf at 2.85 Å"}, "lowest_mixture_of_other_formulas": [{"formula": "CoGa3", "space_group": "P4_2/mnm", "share_of_atoms": 0.429, "formation_energy_eV_per_atom": -0.187, "structure_is_from": "the Materials Project"}, {"formula": "HfGa3", "space_group": "I4/mmm", "share_of_atoms": 0.429, "formation_energy_eV_per_atom": -0.412, "structure_is_from": "the Materials Project"}, {"formula": "HfCoGa2", "space_group": "I4mm", "share_of_atoms": 0.143, "formation_energy_eV_per_atom": -0.478, "structure_is_from": "the Materials Project"}], "energy_above_that_mixture_meV_per_atom": -20}, "structure": {"cell": {"a": 4.097, "c": 6.529}, "sites": [["Hf", "1a", 0, 0, 0], ["Co", "1b", 0, 0, 0.5], ["Ga", "1c", 0.5, 0.5, 0], ["Ga", "4i", 0, 0.5, 0.3035]], "relaxed_in": "r²SCAN", "before_relaxation": {"source": "a calculated one from the Materials Project", "space_group": "P4/mmm", "cell": {"a": 4.096, "c": 6.524}, "sites": [["Hf", "1a", 0, 0, 0], ["Co", "1b", 0, 0, 0.5], ["Ga", "1c", 0.5, 0.5, 0], ["Ga", "4i", 0, 0.5, 0.3035]]}}, "notes_on_the_results": {"notes": ["No lower state came from starting with parallel or opposed spins."]}, "run_times": {"relaxation_and_ground_state": ["r²SCAN single point, 10 runs: from 4 s (7 atoms, 294 k-points, light settings) to 23 s (14 atoms, 144 k-points, spin-polarised, light settings) on 4 vCPUs (Intel Xeon), summing to 1.9 min.", "r²SCAN relaxation (7 atoms, 384 k-points, 6 steps): 32 s on 4 vCPUs (Intel Xeon Platinum 8488C).", "r²SCAN single point with band energies (7 atoms, 384 k-points, bands at 193 k-points): 14 s on 4 vCPUs (Intel Xeon 6975P-C).", "r²SCAN single point with density of states (7 atoms, 245 k-points, 1,960-point k-mesh for the density of states): 7 s on 4 vCPUs (Intel Xeon 6975P-C).", "r²SCAN+SOC single point with density of states (7 atoms, 245 k-points, 1,960-point k-mesh for the density of states): 48 s on 4 vCPUs (Intel Xeon 6975P-C).", "Together these used 15 vCPU-minutes."]}}